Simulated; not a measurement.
{"formula": "Cr2RhB2", "space_group": "Immm", "property": "relaxed structure and formation energy", "method": {"name": "r²SCAN", "program": "dft", "known_error": "On magnetic metals in our tests, it missed measured formation enthalpies by 0.08 eV per atom and volumes by 2% on average. Its competing phases and elements may have used any of our builds. Put on one zero, their energies agreed within 0.13 meV per atom in nine of ten, but about one magnetic run in fifty ended in another state."}, "notes": ["A learned potential took the relaxation's first steps, and DFT finished it. No distortion of lower symmetry was looked for, except any that an order of spins or orbitals brings, so the crystal may be unstable against one.", "The hull is built from a list of measured and predicted phases of these elements, in the same method. Most of those were relaxed by a learned potential and then loosely by DFT, which in a few left the potential's cell as it was.", "In our tests the cohesive energies of 22 transition metals missed by 0.4 eV per atom on average, and a compound carries its elements' errors in proportion.", "The states at the Fermi level are averaged over about 0.1 eV.", "Our list of phases has no other structure of this formula, so none was compared.", "r²SCAN puts the magnetic metals Cr, Fe and Co too low in energy beside many of their compounds, so one that has been made can seem unstable, most of all where that element is among its competing phases. In our tests, the formation energies of CoSb, Co₂P, Zr₂Co, HfCo₂, FeGe, FeSi and Cr₃Si lay about 0.1 to 0.2 eV per atom above measured ones, but those of Pt's alloys with Cr or Fe (CrPt₃, FePt, FePt₃ and Fe₃Pt) lay about as far below.", "r²SCAN can give a metal moments that are too large, or that the real one lacks, and can choose the wrong order."], "structure": {"cell": {"a": 2.873, "b": 4.837, "c": 7.488}, "sites": [["Cr", "4i", 0, 0, 0.3046], ["Rh", "2b", 0, 0.5, 0.5], ["B", "4g", 0, 0.3277, 0]], "relaxed_in": "r²SCAN", "before_relaxation": {"source": "a guess, made by putting other elements into a known structure and scaling its cell", "space_group": "Immm", "cell": {"a": 3.093, "b": 4.453, "c": 6.94}, "sites": [["Cr", "4i", 0, 0, 0.2994], ["Rh", "2b", 0, 0.5, 0.5], ["B", "4g", 0, 0.2946, 0]]}}, "values": {"formation_energy_eV_per_atom": -0.262, "energy_above_hull_meV_per_atom": 111, "cohesive_energy_eV_per_atom": 5.22, "band_gap_eV": 0.0, "states_at_fermi_level_per_eV_per_atom": 0.46, "unenhanced_sommerfeld_coefficient_mJ_per_K2_per_mol_of_atoms": 1.07, "density_g_per_cm3": 7.29, "volume_Å3_per_atom": 10.41, "magnetic_order": "antiferromagnetic", "kind_of_order_is_decided_in_this_method": true, "net_moment_μB_per_formula_unit": 0.0, "dimensions_of_bonding": 3, "is_polar": false, "nearest_neighbours_Å": {"B–B": 1.67, "Rh–B": 2.14, "Cr–B": 2.21}, "neighbours": {"Cr": "6 B (4 at 2.21 and 2 at 2.78 Å), 4 Rh (2 at 2.70 and 2 at 2.83 Å) and 7 Cr (2 at 2.87 and 5 at 2.93 Å)", "Rh": "4 B at 2.14 Å, 8 Cr (4 at 2.70 and 4 at 2.83 Å) and 2 Rh at 2.87 Å", "B": "1 B at 1.67 Å, 2 Rh at 2.14 Å and 6 Cr (4 at 2.21 and 2 at 2.78 Å)"}, "lowest_mixture_of_other_formulas": [{"formula": "CrB", "space_group": "I4_1/amd", "share_of_atoms": 0.622, "formation_energy_eV_per_atom": -0.424, "structure_is_from": "the Materials Project"}, {"formula": "Rh5B4", "space_group": "P6_3/mmc", "share_of_atoms": 0.2, "formation_energy_eV_per_atom": -0.413, "structure_is_from": "the Materials Project"}, {"formula": "CrRh", "space_group": "P4/mmm", "share_of_atoms": 0.178, "formation_energy_eV_per_atom": -0.15, "structure_is_by_analogy": true}], "energy_above_that_mixture_meV_per_atom": 111}, "notes_on_the_results": {"notes": ["The formation energy is relative to antiferromagnetic bcc Cr, fcc Rh and α-rhombohedral B."]}, "run_times": {"relaxation_and_ground_state": ["The learned potential PET-OMat, first guess at the structure, which DFT may not use (5 atoms): 11 s on 4 vCPUs (AMD EPYC).", "r²SCAN single point, 27 runs: from 7 s (5 atoms, 192 k-points, spin-polarised) to 28 s (5 atoms, 1,728 k-points, spin-polarised) on 4 vCPUs (AMD EPYC), summing to 6.1 min.", "r²SCAN single point, 12 runs (spin-polarised, light settings): from 8 s (10 atoms, 384 k-points) to 25 s (20 atoms, 384 k-points) on 16 vCPUs (AMD EPYC), summing to 2.3 min.", "r²SCAN relaxation, 11 runs (spin-polarised): from 8 s (5 atoms, 720 k-points, 4 steps) to 42 s (20 atoms, 216 k-points, 8 steps) on 16 vCPUs (AMD EPYC), summing to 3.1 min.", "r²SCAN single point with band energies (5 atoms, 1,728 k-points, bands at 677 k-points, spin-polarised): 17 s on 16 vCPUs (AMD EPYC).", "Together these used 1.9 vCPU-hours."]}}